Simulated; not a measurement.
{"formula": "Ca2Cu4Ga3Sn", "space_group": "P-4m2", "property": "Bader charges", "method": {"name": "r²SCAN, with Bader's analysis of the density", "program": "our DFT code", "known_error": "In our tests on over 100 crystals, our DFT code's and VASP's mean charges of an element differed by 0.01 e in the median, and by about 0.3 e at most, in perchlorates, where our DFT code's match a calculation with all the electrons."}, "notes": ["Sites are numbered by element in the order of the structure's list, and are given only where an element's atoms differ by 0.05 e or more.", "A Bader charge is not an oxidation state: in a salt it's usually smaller, and in an alloy it also counts how the atoms share the space.", "Our own script averages the atoms' charges, and gives any maximum of the density on a bond between two like atoms of a non-metal or metalloid to those atoms.", "Electrons between the atoms, as in an electride, count as an atom's unless the density has a maximum there.", "The values leave out spin–orbit coupling."], "structure": {"cell": {"a": 4.23, "c": 10.217}, "sites": [["Ca", "2g", 0, 0.5, 0.2382], ["Cu", "1a", 0, 0, 0], ["Cu", "1b", 0.5, 0.5, 0], ["Cu", "2g", 0, 0.5, 0.647], ["Ga", "1c", 0.5, 0.5, 0.5], ["Ga", "2g", 0, 0.5, 0.8833], ["Sn", "1d", 0, 0, 0.5]], "relaxed_in": "r²SCAN", "starting_structure": "a calculated one from the Alexandria database"}, "values": {"mean_charges_e": {"Ca": 1.41, "Cu": -0.5, "Ga": -0.22, "Sn": -0.16}, "charges_of_unlike_sites_e": {"Cu1": -0.44, "Cu2": -0.43, "Cu3": -0.57, "Ga1": -0.14, "Ga2": -0.26}, "mean_basin_volumes_Å3": {"Ca": 14.1, "Cu": 17.9, "Ga": 19.5, "Sn": 24.3}}, "ground_state": {"method": "r²SCAN", "program": "our DFT code", "energy_above_hull_meV_per_atom": 53, "magnetic_order": "none"}, "run_times": {"this_property": ["Our DFT code, r²SCAN single point with Bader charges (10 atoms, 486 k-points): 34 s on 4 vCPUs (AMD EPYC)."]}}